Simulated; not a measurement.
{"material": "amorphous As₁₂Se₈₈", "nominal_atomic_percent": {"As": 12.0, "Se": 88.0}, "how_its_cells_were_made": "A learned potential (a NEP) cooled 6 melts of about 100 atoms (starting temperature 1200 K) at 0.7 K/ps, under 0.3 GPa, and another, PET-MAD, annealed them. VASP, in r²SCAN+rVV10 without spin, then relaxed each glass's atoms and volume at 0 K. The melts were cooled under a load, which was chosen to bring six trial glasses near their measured densities. So fast a quench leaves more disorder than a real glass has, and the composition may really crystallise or unmix.", "cell": "Number 3 of 6. One cell's values scatter about the glass's.", "atoms_in_the_cell": {"As": 12, "Se": 88}, "structure": {"method": "A learned potential's quench, last relaxed in r²SCAN+rVV10 by our DFT code.", "cubic_cell_side_angstrom": 14.486, "positions_angstrom": {"As": [[10.04, 6.88, 0.83], [1.95, 12.85, 8.08], [6.04, 1.11, 12.43], [11.62, 6.87, 9.48], [9.36, 1.7, 10.02], [0.67, 8.51, 8.75], [0.21, 7.33, 0.05], [6.55, 2.67, 0.73], [6.79, 5.76, 13.96], [12.5, 12.49, 12.6], [2.34, 0.25, 4.94], [13.45, 2.57, 2.26]], "Se": [[5.6, 13.22, 6.18], [5.08, 8.29, 4.13], [4.43, 9.78, 14.28], [5.74, 8.0, 9.6], [3.73, 5.16, 1.51], [10.9, 14.28, 12.52], [9.32, 7.08, 3.15], [13.39, 5.93, 1.51], [7.14, 12.02, 0.62], [13.7, 11.5, 4.9], [6.28, 5.19, 4.46], [9.5, 0.04, 8.25], [4.9, 5.07, 6.35], [4.92, 6.96, 12.99], [2.12, 2.51, 4.09], [12.42, 10.83, 6.81], [11.07, 3.58, 14.0], [0.02, 6.29, 7.96], [4.56, 0.79, 5.84], [2.03, 9.3, 5.68], [3.55, 10.32, 12.17], [3.28, 5.41, 13.72], [0.07, 4.3, 12.09], [6.29, 8.69, 2.21], [9.39, 9.67, 8.5], [4.72, 3.26, 10.81], [1.26, 9.66, 12.24], [7.75, 11.11, 9.33], [7.31, 3.11, 4.13], [8.07, 8.37, 6.85], [1.24, 4.07, 10.07], [9.81, 3.78, 8.82], [9.5, 4.56, 1.03], [9.68, 14.39, 2.96], [12.71, 6.92, 13.05], [0.29, 11.88, 9.54], [13.7, 3.32, 6.32], [1.74, 12.12, 2.17], [7.5, 4.61, 11.86], [3.21, 13.86, 2.88], [8.88, 12.47, 4.12], [8.17, 7.69, 13.97], [1.54, 3.68, 6.03], [1.35, 7.7, 10.94], [11.71, 1.77, 0.83], [2.93, 8.55, 7.81], [6.59, 9.87, 10.96], [11.04, 11.65, 14.32], [14.39, 0.98, 9.22], [0.46, 5.6, 3.33], [14.2, 9.51, 0.92], [12.45, 9.14, 9.96], [3.9, 10.31, 4.79], [4.83, 11.93, 0.76], [5.92, 2.66, 8.81], [10.02, 3.04, 6.57], [12.13, 11.2, 3.2], [13.64, 1.07, 7.0], [12.87, 12.56, 8.3], [5.92, 1.73, 2.84], [3.36, 5.07, 10.2], [9.45, 10.62, 12.91], [8.41, 1.33, 6.62], [13.37, 0.35, 3.32], [3.91, 11.74, 9.04], [6.56, 12.59, 4.08], [7.72, 12.21, 12.8], [7.87, 1.01, 14.02], [12.46, 8.99, 2.49], [11.34, 0.7, 4.45], [1.46, 12.65, 14.38], [4.54, 1.84, 14.14], [6.56, 4.74, 8.01], [9.42, 7.2, 10.34], [13.25, 7.14, 6.18], [5.93, 8.96, 7.48], [4.79, 13.54, 12.16], [2.22, 0.57, 9.06], [0.12, 2.11, 13.09], [2.4, 6.71, 2.75], [5.24, 13.51, 9.8], [9.74, 5.21, 11.7], [12.16, 9.05, 12.32], [11.57, 1.46, 10.96], [11.03, 7.1, 7.16], [0.95, 2.31, 0.78], [13.87, 13.75, 14.16], [8.47, 9.25, 2.94]]}}, "density": {"method": "The volume that VASP's r²SCAN+rVV10 gave after the learned potential's quench.", "known_error": "It was about 4% under the measured density in 32 chalcogenide glasses and films.", "g_per_cm3": 4.29}, "thermal_conductivity": {"method": "Calculated by the harmonic theory of Allen and Feldman, in r²SCAN+rVV10 without spin, by our plane-wave PAW DFT code. That relaxed the cell's atoms again at its volume, to 0.003 eV/Å, and found its force constants by perturbation theory, at 300 eV and Γ. They were interpolated to 4×4×4 wavevectors, with the long-ranged forces of the Born charges. A mode's diffusivity sums its couplings to the others by the heat flux, and we gave that sum's delta function a Gaussian's standard deviation of 0.34 meV, which is four spacings of the lower half of the modes. The modes have Bose–Einstein statistics, and the structure is frozen at every temperature. Anharmonicity, the long free paths of sound waves, any electrons' heat and a film's interfaces are left out.", "known_error": "It usually reads low, and it failed its check on changes. For about 35 chalcogenide glasses and films at room temperature, it gave a median of about 0.75 of the measured value, and 0.6 to 1.15 for eight in ten. Most bulk selenides read about 0.7, as did Ge₂Sb₂Te₅, the best-measured film, while one laboratory's films and two Te-rich glasses mostly read high. It followed the changes among bulk Ge–Ga–Se glasses, but among like tellurides it did worse than assuming none. Other temperatures are unchecked, and many such glasses soften or crystallise below 600 K.", "cautions": ["Some of these results are doubtful; see the notes after them."], "at_300_k_w_per_m_k": 0.147, "along_x_y_and_z_at_300_k_w_per_m_k": [0.167, 0.132, 0.144], "by_temperature_w_per_m_k": {"100 K": 0.136, "150 K": 0.143, "200 K": 0.145, "250 K": 0.147, "300 K": 0.147, "400 K": 0.148, "500 K": 0.149, "600 K": 0.149}, "notes_on_the_results": {"cautions": ["In this cell, some interpolated modes away from Γ are imaginary, and are left out."]}}, "dielectric_response": {"method": "Perturbation theory in r²SCAN+rVV10 by our DFT code, on one shifted k-point, with the ions' part from the harmonic modes at Γ. One soft mode can dominate that part in a cell.", "known_error": "These weren't checked against measurements, and defect levels in a quenched cell's gap can inflate them. In 99 chalcogenide cells the electronic constant was a median 6% above that of a method in VASP, and the static one 9%.", "electronic_dielectric_constant": 7.65, "static_dielectric_constant": 9.86, "mean_born_charges_e": {"As": 1.58, "Se": -0.22}}, "run_times": ["r²SCAN+rVV10 relaxation, perturbation theory with a field and Allen–Feldman sums in our DFT code (100 atoms): 1,422 s on 16 vCPUs (AMD EPYC)."]}